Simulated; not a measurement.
{"formula": "Mn2PdO6", "space_group": "C2/m", "property": "refractive index and optical absorption", "method": {"name": "r²SCAN+U+rVV10 by independent particles, moved to HSE06's gap, without excitons, local fields, phonons or spin–orbit coupling", "program": "dft", "known_error": "We have no test on magnets, and in our tests on 54 other crystals with direct gaps over 1.2 eV, it missed the refractive index measured below the gap by 3% on average."}, "notes": ["In a magnet one shift for all transitions is crude, and those within an ion's own shell, which colour many such crystals, are missing. Local fields would lower the index and the absorption most for light polarised perpendicular to its layers. In our tests on four layered semiconductors, that index less the one within the layers was 0.2 to 0.6 too high, so a large birefringence may be half the real one, and a small one many times too small or of the wrong sign.", "The onsets share the error of HSE06's gap. In our tests on 44 magnetic insulators of 3d metals, HSE06 missed the measured gap, mostly an edge of absorption, by 0.7 eV on average, and was usually too wide.", "The remaining notes are on the crystal's structure and ground state.", "In our tests on oxides, the gap in r²SCAN with a U missed measured ones by 0.5 eV on average, and was about as often too wide as too narrow.", "r²SCAN+U+rVV10 can choose the wrong magnetic order, or give one to a crystal that really has none."], "values": {"refractive_index_at_long_wavelengths": 2.6, "electronic_permittivity": 6.78, "refractive_index_at_589_nm": 2.78, "refractive_index_at_589_nm_by_polarisation": {"at 40° from c": 2.32, "along b": 2.96, "at 48° from a": 3.01}, "birefringence_at_long_wavelengths": 0.599, "birefringence_at_589_nm": 0.693, "abbe_number": 12, "onset_of_direct_absorption_at_1_per_μm_eV": 3.45, "onset_above_band_gap_eV": 0.34, "onset_of_direct_absorption_at_10_per_μm_eV": 3.64, "direct_absorption_at_589_nm_per_μm": 0, "efficiency_of_an_ideal_solar_cell_0.5_μm_thick_by_direct_absorption_percent": 2.0}, "structure": {"cell": {"a": 12.155, "b": 2.918, "c": 5.533, "beta": 98.15}, "sites": [["Mn", "4i", 0.331, 0, 0.6625], ["Pd", "2a", 0, 0, 0], ["O", "4i", 0.1646, 0, 0.1114], ["O", "4i", 0.1748, 0, 0.5642], ["O", "4i", 0.4887, 0, 0.7531]], "relaxed_in": "r²SCAN+U+rVV10 (U = 1.7 eV on Mn)", "starting_structure": "a calculated one from the Alexandria database"}, "ground_state": {"method": "r²SCAN+U+rVV10", "program": "dft", "energy_above_hull_meV_per_atom": 75, "magnetic_order": "antiferromagnetic"}, "notes_on_the_results": {"notes": ["Every transition is moved up by 1.26 eV, which makes the least direct gap 3.14 eV, as in HSE06. The band gap in HSE06 is 3.12 eV, and without phonons nothing is absorbed between the two.", "The transition across r²SCAN+U+rVV10's least direct gap is weak: its Kane energy 2|p|²/m is 0.06 eV, as a mean over polarisations. The first transition at that point whose mean Kane energy is 1 eV or more lies 1.54 eV higher.", "Direct absorption that is under 1 per μm, but can still matter in a thick piece, begins at the least direct gap of 3.14 eV.", "Some polarisation reaches 1 per μm at 3.17 eV, and at 3.54 eV all of them do, a spread of 0.36 eV. The first polarisation lies at 25° from a and the last along b, 90° apart. In between, the strongest absorption falls back to 1.8 per μm, at 3.41 eV.", "Up to 10 eV, the mean ε₂, smoothed, has a peak of 13 at 4.7 eV.", "Sunlight (AM1.5G) offers 1.3 mA/cm² above the band gap of 3.12 eV, of which a film 500 nm thick on a mirror, with no reflection at its front, absorbs 0.8. With only the radiative loss of a perfect absorber with that gap, a film's efficiency would be 2.0%."]}, "run_times": {"this_property": ["HSE06 single point with band energies (18 atoms, 40 k-points, bands at 6 k-points, spin-polarised): 52 s on 16 vCPUs (AMD EPYC).", "r²SCAN+U+rVV10 single point with independent-particle optics, 2 runs (18 atoms, 240 k-points, spin-polarised): 69 s (1 k-point for the optics, 55 empty bands) and 14 min (77 empty bands) on 16 vCPUs (AMD EPYC).", "Together these used 4.4 vCPU-hours."]}}